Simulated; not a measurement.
{"formula": "Ta4Ru5Al", "space_group": "P4/mmm", "property": "Mössbauer parameters", "of": {"nucleus": "99Ru"}, "method": {"name": "r²SCAN", "program": "dft", "known_error": "In our tests its isomer shifts missed 11 measured ones by 0.06 mm/s on average, of a range of 1.9."}, "notes": ["The parameters are for atoms at rest. Velocities are for the γ ray of 89.4 keV. The coupling is eQVzz, for the excited level's tabulated quadrupole moment Q of +231 mb (Stone, IAEA, INDC(NDS)-0833, 2021). A site's number counts its element's sites in the structure's order.", "The hyperfine field rests on the calculated magnetic order, leaves out its orbital and dipolar parts, which can be as large, and isn't given as a value. In our tests on two oxides, with parallel spins, it was 0.9 and 2.9 times the measured one.", "The isomer shift is against Ru metal, from the density at the nucleus by a straight line that is fitted to the measured shifts of 11 sites. Four of those are complex ions, which we calculated in salts of our own choice. We haven't compared this nucleus's calculated couplings with measured ones.", "Spin–orbit coupling is left out, which can move the gradients at and beside Ta. In our tests it moved some heavy elements' by next to nothing, and Bi's in Bi₂Se₃ by over half.", "The gradients are those of the magnetic state, whose order, uneven filling of the orbitals or slight distortion can give a site a gradient or an asymmetry that the structure's symmetry forbids."], "caution": "The crystal's structure or ground state is in some doubt; see the notes after the results.", "values": {"sites": {"Ru1": {"isomer_shift_mm_per_s": 0.0, "quadrupole_coupling_mm_per_s": 0.23, "Vzz_1e21_V_per_m2": 2.9, "asymmetry": 0, "Vzz_axis": "along c", "contact_hyperfine_field_T": null}, "Ru2": {"isomer_shift_mm_per_s": 0.0, "quadrupole_coupling_mm_per_s": -0.07, "Vzz_1e21_V_per_m2": -0.91, "asymmetry": 0, "Vzz_axis": "along c", "contact_hyperfine_field_T": null}, "Ru3": {"isomer_shift_mm_per_s": -0.22, "quadrupole_coupling_mm_per_s": -0.2, "Vzz_1e21_V_per_m2": -2.61, "asymmetry": 0, "Vzz_axis": "along c", "contact_hyperfine_field_T": null}}, "mean_isomer_shift_mm_per_s": -0.09}, "structure": {"cell": {"a": 3.072, "c": 16.182}, "sites": [["Ta", "2g", 0, 0, 0.1046], ["Ta", "2g", 0, 0, 0.3108], ["Ru", "1c", 0.5, 0.5, 0], ["Ru", "2h", 0.5, 0.5, 0.2126], ["Ru", "2h", 0.5, 0.5, 0.4069], ["Al", "1b", 0, 0, 0.5]], "relaxed_in": "r²SCAN", "starting_structure": "a calculated one from the Alexandria database"}, "ground_state": {"method": "r²SCAN", "program": "dft", "energy_above_hull_meV_per_atom": 86, "magnetic_order": "ferromagnetic", "kind_of_order_is_decided_in_this_method": false}, "notes_on_the_results": {"notes": ["At Ru1 the calculation gives a contact hyperfine field of +4.2 T, counted as positive along the crystal's net spin moment.", "At Ru2 the calculation gives a contact hyperfine field of +1.8 T, counted as positive along the crystal's net spin moment.", "At Ru3 the calculation gives a contact hyperfine field of +4.2 T, counted as positive along the crystal's net spin moment.", "By Löwdin's projections, Ru1's d orbitals hold 7.33 electrons, and dxy + dx²−y² − (dxz + dyz)/2 − dz² is −0.06, with z along the axis of Vzz; Ru2's d orbitals hold 7.32 electrons, and dxy + dx²−y² − (dxz + dyz)/2 − dz² is −0.04, with z along the axis of Vzz; Ru3's d orbitals hold 7.46 electrons, and dxy + dx²−y² − (dxz + dyz)/2 − dz² is −0.04, with z along the axis of Vzz. These counts move charge from anions to cations, so they compare only between sites with like neighbours, and to about 0.03 electron. A positive imbalance makes Vzz more positive, but uneven p orbitals, which aren't counted, often outweigh it.", "The remaining notes are on the crystal's structure and ground state.", "The magnetic order is undecided, since the lowest states are too close to rank with confidence. DFT often gives a metal weak moments that the real one lacks, so this one's may not be real."]}, "run_times": {"this_property": ["r²SCAN single point with electric field gradients, 2 runs (10 atoms, spin-polarised): 80 s (1,350 k-points) and 91 s (2,646 k-points) on 16 vCPUs (Intel Xeon).", "r²SCAN single point (10 atoms, 576 k-points, spin-polarised): 68 s on 4 vCPUs (Intel Xeon).", "Together these used 50 vCPU-minutes."]}}